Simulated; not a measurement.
{"formula": "AlMoF6", "space_group": "Fm-3m", "property": "magnetic ground state among collinear orders", "method": {"name": "r²SCAN+U (U = 2.7 eV on Mo)", "program": "dft", "known_error": "On oxides and halides with a U in our tests, it told rightly whether a magnet has a net moment or is an antiferromagnet in 158 of 184, missed measured ordered moments by 0.3 μB on average, and gave an order to 10 of 11 that really have none. Its competing phases and elements may have used any of our builds. Put on one zero, their energies agreed within 0.13 meV per atom in nine of ten, but about one magnetic run in fifty ended in another state."}, "notes": ["The moments are spins alone, and a site's is that within a sphere whose radius is about 0.4 of its atom's shortest bond. That holds only a third to three quarters of a 4d or 5d ion's spin.", "The gap in r²SCAN+U may be too narrow, but a U on Mo or W can also open a gap in a crystal that is really a metal."], "caution": "Some of these results are doubtful; see the notes after them.", "values": {"magnetic_order": "antiferromagnetic", "kind_of_order_is_decided_in_this_method": true, "net_moment_μB_per_formula_unit": 0.0, "site_moments_μB": {"Mo": [1.76, -1.76]}, "list_of_orders": [{"order": "the ground state's order (spins opposed in 2/3 of the Mo–Mo pairs at 5.46 Å)", "energy_meV_per_magnetic_atom": -1.2}, {"order": "spins opposed in half of the Mo–Mo pairs at 5.46 Å", "energy_meV_per_magnetic_atom": -0.9}, {"order": "parallel spins", "energy_meV_per_magnetic_atom": 0}, {"order": "no moments", "energy_meV_per_magnetic_atom": 3881}]}, "structure": {"cell": {"a": 7.715}, "sites": [["Al", "4a", 0, 0, 0], ["Mo", "4b", 0.5, 0.5, 0.5], ["F", "24e", 0.2333, 0, 0]], "relaxed_in": "r²SCAN+U (U = 2.7 eV on Mo)", "starting_structure": "a calculated one, made by putting other elements into a structure from the Materials Project or the Crystallography Open Database and relaxing it with the learned potential PET-OMat"}, "ground_state": {"method": "r²SCAN+U", "program": "dft", "energy_above_hull_meV_per_atom": 25}, "notes_on_the_results": {"notes": ["By their coarse meshes of k-points, the list's energies can be several meV off.", "Spins are opposed in 2/3 of the Mo–Mo pairs at 5.46 Å and in none at 7.71 Å. The spins form alternating (100) layers, 3.9 Å apart.", "This is the lowest state found from four collinear starts. The list's distances and energies, per Mo, are from rougher runs with fewer k-points, on the structure relaxed from parallel spins. With the full k-points, and relaxed only where that promised a gain, this state lies 1.2 meV per Mo below parallel spins. Relaxing this order promised next to no gain, so its structure is the one to which the parallel start relaxed. In the list, the state at +3881 is a metal."]}}